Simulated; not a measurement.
{"formula": "Ag2Au6Zn", "space_group": "P4_2/mnm", "property": "electric field gradients and quadrupole couplings", "method": {"name": "r²SCAN", "program": "dft", "known_error": "These runs use's own PAW data, which differ from the ground state's."}, "notes": ["The gradients are for atoms at rest. Vzz is the tensor's principal value of largest size. A coupling is the size of eQVzz/h, for the isotope's tabulated quadrupole moment Q (Stone, IAEA, INDC(NDS)-0833, 2021). A site's number counts its element's sites in the structure's order.", "Spin–orbit coupling is left out, which can move the gradients at and beside Au. In our tests it moved some heavy elements' by next to nothing, and Bi's in Bi₂Se₃ by over half."], "caution": "Some of these results are doubtful; see the notes after them.", "values": {"sites": {"Ag": {"Vzz_1e21_V_per_m2": -2.54, "asymmetry": 0.46}, "Au1": {"Vzz_1e21_V_per_m2": -6.69, "asymmetry": 0.97, "Vzz_axis": "at right angles to c", "isotope": "197Au", "quadrupole_coupling_size_MHz": 88.5, "highest_NQR_line_MHz": 50.7}, "Au2": {"Vzz_1e21_V_per_m2": 4.27, "asymmetry": 0.38, "Vzz_axis": "at right angles to c", "isotope": "197Au", "quadrupole_coupling_size_MHz": 56.5, "highest_NQR_line_MHz": 28.9}, "Zn": {"Vzz_1e21_V_per_m2": 1.61, "asymmetry": 0.88, "isotope": "67Zn", "quadrupole_coupling_size_MHz": 4.76, "highest_NQR_line_MHz": 1.28}}}, "structure": {"cell": {"a": 8.724, "c": 4.037}, "sites": [["Ag", "4f", 0.327, 0.327, 0], ["Au", "4g", 0.3476, 0.6524, 0], ["Au", "8i", 0.0035, 0.6713, 0], ["Zn", "2a", 0, 0, 0]], "relaxed_in": "r²SCAN", "starting_structure": "a calculated one from the Alexandria database"}, "ground_state": {"method": "r²SCAN", "program": "dft", "energy_above_hull_meV_per_atom": 17, "magnetic_order": "none"}, "notes_on_the_results": {"notes": ["At Au2, a coarser mesh of k-points changes the gradient by 6%.", "By Löwdin's projections in the DFT code, Au1's d orbitals hold 9.79 electrons, and dxy + dx²−y² − (dxz + dyz)/2 − dz² is 0.00, with z along the axis of Vzz; Au2's d orbitals hold 9.79 electrons, and dxy + dx²−y² − (dxz + dyz)/2 − dz² is 0.00, with z along the axis of Vzz. These counts move charge from anions to cations, so they compare only between sites with like neighbours, and to about 0.03 electron. A positive imbalance makes Vzz more positive, but uneven p orbitals, which aren't counted, often outweigh it.", "The gradient at Au1 and Au2 is less sure than the known error says. Those of linear gold(I) were 11 to 38% too small, and those of square-planar gold(III) up to 1.9 mm/s off, most of all where the measured one is near zero.", "At Ag and Zn, a coarser mesh of k-points may change the gradient by up to a quarter, or by 0.04 × 10²¹ V/m² where it is small.", "Where the asymmetry is near 1, Vzz's sign and axis say little."]}, "run_times": {"this_property": ["r²SCAN single point with electric field gradients (18 atoms, 648 k-points): 2.7 min on 4 vCPUs (Intel Xeon).", "r²SCAN single point with electric field gradients on a coarser k-mesh as a check (18 atoms, 300 k-points): 1.7 min on 4 vCPUs (Intel Xeon).", "r²SCAN single point (18 atoms, 288 k-points): 81 s on 4 vCPUs (Intel Xeon).", "Together these used 23 vCPU-minutes."]}}